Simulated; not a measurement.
{"formula": "Cd2TeS", "space_group": "R3m", "property": "spin–orbit splittings at the band edges", "method": {"name": "r²SCAN with spin–orbit coupling", "program": "dft", "known_error": "In our tests on 11 semiconductors with no atom heavier than tellurium, r²SCAN's split-off energies were typically 5% under the measured ones (in Carrier and Wei, arXiv:cond-mat/0403409), while its gaps are usually too narrow, and its spin splittings have had only one test against measurement (Sakano et al., arXiv:1205.3005)."}, "notes": ["The bands, and so the gap, were made self-consistent with spin–orbit coupling, with no atom moved.", "The remaining notes are on the crystal's structure and ground state.", "The ground state's two gaps alone don't show whether spin–orbit coupling has inverted the bands.", "With spin–orbit coupling a gap in r²SCAN+rVV10 is usually too narrow, unless the bands are inverted, so it needn't be nearer the real one than the gap without."], "caution": "Some of these results are doubtful; see the notes after them.", "values": {"r²SCAN_gap_without_the_coupling_eV": 0.47, "r²SCAN_gap_with_the_coupling_eV": 0.21, "valence_top_at": "Γ", "conduction_bottom_at": "Γ", "valence_spin_splitting_meV": 0, "valence_spin_splitting_coefficient_α_eV_Å": "under 0.05", "conduction_spin_splitting_meV": 0, "conduction_spin_splitting_coefficient_α_eV_Å": 0.27}, "structure": {"cell": {"a": 4.365, "c": 21.5}, "sites": [["Cd", "3a", 0, 0, 0], ["Cd", "3a", 0, 0, 0.4827], ["Te", "3a", 0, 0, 0.6138], ["S", "3a", 0, 0, 0.1175]], "relaxed_in": "r²SCAN+rVV10", "starting_structure": "a calculated one from the Alexandria database"}, "ground_state": {"method": "r²SCAN+rVV10", "program": "dft", "energy_above_hull_meV_per_atom": 52, "magnetic_order": "none"}, "notes_on_the_results": {"notes": ["In so narrow a gap the coupling may have inverted the bands, which this calculation doesn't check.", "r²SCAN's gap with the coupling, 0.21 eV, is well under HSE06's with spin–orbit coupling, 0.59, which can make the spin splittings many times too large.", "Without the coupling, neither edge is a threefold level that lies clear of the other bands, so no split-off energy is given.", "Spins at the valence edge: the band's two branches lie within 1 meV of each other. Near Γ they have no splitting that is linear in k, or one with a coefficient under 0.05 eV Å. The fit gives about 0.019, which is too small to be resolved here.", "Spins at the conduction edge: the band's two branches lie within 1 meV of each other. Near Γ they part by 2αk, with a linear coefficient α of 0.27 eV Å across [0 0 1] and next to nothing along it. The spins circle round the point at right angles to k, in Rashba's pattern. Their component along any one axis makes up at most 50% of their squared length, with each direction of k weighted by its splitting squared. Rashba's pattern makes up 100% of the spins' squared length, with the same weights.", "The remaining notes are on the crystal's structure and ground state.", "Another structure of this formula, one from Alexandria in space group I-42d, lies 33 meV per atom below the crystal.", "In r²SCAN+rVV10, a gap as narrow as this crystal's is often half the real one, or less."]}, "run_times": {"this_property": ["r²SCAN single point, 2 runs (4 atoms): 6 s (108 k-points) and 10 s (392 k-points) on 4 vCPUs (AMD EPYC).", "r²SCAN single point with band energies, 2 runs (4 atoms, 196 k-points): 8 s (bands at 3 k-points) and 15 s (bands at 98 k-points) on 4 vCPUs (AMD EPYC).", "r²SCAN+SOC single point with band energies (4 atoms, 108 k-points, with a search for the band edges over many further k-points): 14 s on 16 vCPUs (AMD EPYC).", "Together these used 6.3 vCPU-minutes."]}}